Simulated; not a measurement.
{"formula": "CoSb3", "space_group": "Im-3", "property": "relaxed structure and ground state", "method": {"name": "r²SCAN", "program": "ABINIT 10.8.3", "in_general": "The crystal is relaxed with density functional theory in ABINIT, a plane-wave PAW code, using r²SCAN, a meta-GGA functional, with spin. DFT starts from a learned potential's guess (PET-MAD or PET-OMat) where that lies near the starting structure, and from the starting structure too where the guess goes far. A few collinear magnetic orders are tried wherever a moment survives, and the relaxation keeps the starting symmetry unless such an order lowers it. All this is at 0 K, for perfectly ordered crystals, without zero-point energy, spin–orbit coupling, a Hubbard U or long-range dispersion forces. ABINIT's PAW files are the JTH set, which was made with PBE.", "caveats": ["r²SCAN puts the magnetic metals Cr, Fe and Co too low in energy beside many of their compounds, so one that has been made can seem unstable, most of all where that element is among its competing phases. In our tests, the formation energies of CoSb, Co₂P, Zr₂Co, HfCo₂, FeGe, FeSi and Cr₃Si lay about 0.1 to 0.2 eV per atom above measured ones, but those of Pt's alloys with Cr or Fe (CrPt₃, FePt, FePt₃ and Fe₃Pt) lay about as far below."]}, "notes": ["r²SCAN puts the magnetic metals Cr, Fe and Co too low in energy beside many of their compounds, so one that has been made can seem unstable, most of all where that element is among its competing phases. In our tests, the formation energies of CoSb, Co₂P, Zr₂Co, HfCo₂, FeGe, FeSi and Cr₃Si lay about 0.1 to 0.2 eV per atom above measured ones, but those of Pt's alloys with Cr or Fe (CrPt₃, FePt, FePt₃ and Fe₃Pt) lay about as far below."], "structure": {"cell": {"a": 9.06}, "sites": [["Co", "8c", 0.25, 0.25, 0.25], ["Sb", "24g", 0, 0.1585, 0.3339]], "relaxed_in": "r²SCAN", "starting_structure": "a measured one from the Crystallography Open Database", "before_relaxation": {"space_group": "Im-3", "cell": {"a": 9.035}, "sites": [["Co", "8c", 0.25, 0.25, 0.25], ["Sb", "24g", 0, 0.1602, 0.3351]]}}, "values": {"volume_Å3_per_atom": 23.24, "density_g_per_cm3": 7.58, "formation_energy_eV_per_atom": -0.143, "band_gap_eV": 0.43, "least_direct_gap_eV": 0.43, "magnetic_order": "none"}, "measured": ["Measured at an unlisted temperature: a = 9.035 Å (Acta Chemica Scandinavica A 28, 99, 1974; COD 9015513). The relaxed volume is 0.8% larger. In the measured cell, the relaxed fractional coordinates put every atom within 0.02 Å of its measured place."], "notes_on_the_results": {"notes": ["Relaxed CoSb₃: space group Im-3, 16 atoms in the primitive cell, 23.24 Å³ per atom, 7.58 g/cm³", "Neighbours: Co has 6 Sb at 2.53 Å [octahedron, angles 86 to 94°]. Sb has 2 Co at 2.53 Å (127° apart) and 2 Sb at 2.87 and 3.01 Å.", "Formation energy: −0.143 eV per atom, from ferromagnetic fcc Co (space group Fm-3m, lower in r²SCAN than its usual form) and rhombohedral Sb (space group R-3m).", "Magnetism: no moments survive from a start with parallel spins.", "Band gap (r²SCAN): 0.43 eV, direct, at Γ."]}, "run_times": {"this_calculation": ["ABINIT, r²SCAN single point, 2 runs (16 atoms): 7.5 min (4×4×4 k-mesh) and 2.2 h (3×3×3 k-mesh, spin-polarised, light settings) on 16 vCPUs (AMD EPYC).", "The learned potential PET-OMat, finite-difference Hessian to precondition DFT's relaxation (16 atoms): 12 s on 4 vCPUs (AMD EPYC).", "ABINIT, r²SCAN relaxation (16 atoms, 3×3×3 k-mesh, 2 steps): 7.7 min on 16 vCPUs (AMD EPYC).", "ABINIT, r²SCAN single point with band energies (16 atoms, 4×4×4 k-mesh, bands at 54 k-points): 16 min on 16 vCPUs (AMD EPYC).", "Together these used 43 vCPU-hours."]}}